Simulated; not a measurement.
{"formula": "Tl", "space_group": "P6_3/mmc", "property": "the elastic constants, and the bulk, shear and Young's moduli", "method": {"name": "small strains, starting from the crystal as relaxed in RPBE", "program": "our DFT code", "run_in": "RPBE", "as_run": ["Our DFT code strained the relaxed crystal, in RPBE."], "in_general": "The cell is strained slightly along each independent direction, its atoms are relaxed, and the elastic constants are read from the stresses, in the ground state's own method and magnetic order. The moduli are Hill's means for a dense polycrystal at 0 K. They say how a perfect crystal gives at first, and nothing of when it yields or breaks. Our DFT code, VASP or ABINIT gives the forces and stresses, and our own scripts fit the constants to them. Outside our DFT code they also relax the atoms, and they correct VASP's stress for its cutoff."}, "notes": ["Our DFT code strained the relaxed crystal, in RPBE."], "values": {"bulk_modulus_in_GPa": 20, "shear_modulus_in_GPa": 5, "Young's_modulus_in_GPa": 14}, "structure": {"cell": {"a": 3.683, "c": 5.734}, "sites": [["Tl", "2c", "1/3", "2/3", 0.25]], "relaxed_in": "RPBE", "starting_structure": "a measured one from the Crystallography Open Database"}, "notes_on_the_results": {"notes": ["Elastic constants in GPa (atoms relaxed under strains of about 2%, x along a and y in the plane of a and b): C₁₁ = 24.6, C₁₂ = 18.0, C₁₃ = 15.7, C₃₃ = 36.8, C₄₄ = 5.8.", "A polycrystal, by Hill's mean: bulk modulus 20.3 GPa, shear modulus 5.1 GPa, Young's modulus 14.0 GPa, Poisson's ratio 0.39."]}, "run_times": {"this_calculation": ["Our DFT code, RPBE relaxation in a fixed cell for the elastic constants, 2 runs (2 atoms, 6,776 k-points, 1 step): 5 s each on 4 vCPUs (AMD EPYC).", "Our DFT code, RPBE relaxation in a fixed cell for the elastic constants, 2 runs (2 atoms, 6,776 k-points): 11 s (3 steps) and 14 s (4 steps) on 16 vCPUs (AMD EPYC).", "Together these used 7.3 vCPU-minutes."]}}